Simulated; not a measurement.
{"formula": "InGaAlSb3", "space_group": "Imm2", "property": "point defect", "of": {"defect": "Mg on Ga's site"}, "method": {"name": "r²SCAN+rVV10 supercell at one k-point, searched from several starting structures in PBEsol, corrected for its size, and set against HSE06's band edges", "program": "VASP 6.6.1, with our DFT code for the band edges and the permittivity, and pydefect 0.10.1 for the correction", "known_error": "Twenty-four acceptors' levels were 0.26 eV from measured ones on average, and mostly too deep; formation energies were 0.5 eV off for Schottky and Frenkel pairs, nearly all in halides, and a like calculation of neutral oxygen vacancies was 0.8 eV off."}, "notes": ["Charges from +1 to −1 were calculated, in a supercell of 54 atoms whose images lie 13.3 Å apart. There, at one mean-value k-point, away from Γ, VASP relaxed eight defect structures with PBEsol, and then, with r²SCAN+rVV10, the best at each charge that the defect held. A relaxation stops, often at its first step in the second functional, once it is predicted to gain under 4 meV more in the first or 8 meV in the second, and that gain is counted. One that runs out of steps may have up to 50 meV left. The size correction (after Kumagai and Oba) uses a static permittivity of 14.6 to 14.9 by axis.", "Only the nearest neighbours are listed, so longer bonds may be left out.", "The remaining notes are on the crystal's structure and ground state.", "Without spin–orbit coupling, a narrow gap in r²SCAN+rVV10 of a compound of Sb, Te, Hg or Tl can be too wide as well as too narrow.", "With spin–orbit coupling a gap in r²SCAN+rVV10 is usually too narrow, so it needn't be nearer the real one than the gap without."], "structure": {"cell": {"a": 4.417, "b": 4.424, "c": 18.834}, "sites": [["In", "2a", 0, 0, 0], ["Ga", "2a", 0, 0, 0.3305], ["Al", "2a", 0, 0, 0.6705], ["Sb", "2b", 0, 0.5, 0.2509], ["Sb", "2b", 0, 0.5, 0.5911], ["Sb", "2b", 0, 0.5, 0.9095]], "relaxed_in": "r²SCAN+rVV10", "starting_structure": "a calculated one from the Materials Project"}, "values": {"host_band_gap_eV": 0.95, "stable_charges": [0, -1], "transition_levels": [{"charges": "0/-1", "above_valence_band_eV": 0.02, "below_conduction_band_eV": 0.93, "kind": "shallow acceptor"}], "formation_energy_with_fermi_level_at_valence_band_top_eV": {"0": 0.7, "-1": 0.72}, "formation_energy_with_fermi_level_in_mid_gap_eV": 0.25, "growth_for_these_energies": {"favours_the_defect": "most", "chemical_potentials_from_elements_at_0_K_eV": {"Mg": -0.82, "Ga": -0.41}, "in_equilibrium_with": ["the phases into which the crystal would decompose, in its place", "elemental Sb", "solid GaSb from the Materials Project", "solid Mg₃Sb₂ from the Materials Project"]}}, "ground_state": {"method": "r²SCAN+rVV10", "program": "our DFT code", "energy_above_hull_meV_per_atom": 13, "magnetic_order": "none"}, "notes_on_the_results": {"notes": ["Aligned by the mean electrostatic potential, HSE06's valence-band top lies 0.16 eV below r²SCAN+rVV10's, and its conduction-band bottom 0.17 eV above r²SCAN+rVV10's, whose gap is 0.62 eV with the supercell's settings. These values leave out spin–orbit coupling, which narrows the ground state's gap by 0.20 eV. Unless it is said below, a deep level stays put while those edges move, so its depth changes by that edge's shift.", "The level (0/−1) is shallow: no deeper state of its hole was found by a search that began in PBEsol, and a hydrogen-like model with a calculated band mass of 0.34 free-electron masses binds it by roughly 0.021 eV.", "At a charge of −1, it has 4 Sb at 2.73 Å, where Ga had 4 Sb at 2.67 Å.", "These energies put the crystal 13 meV per atom above its competing phases of other formulas, which is within the functional's error, so it is taken as level with them, which narrows the chemical potentials' range or fixes them.", "With the Fermi level less than 0.23 eV below the conduction-band bottom its energy is below zero, so it would form until it had pushed the Fermi level back."]}, "run_times": {"this_property": ["Our DFT code, r²SCAN single point, 2 runs (6 atoms): 11 s (48 k-points) and 31 s (200 k-points) on 4 vCPUs (AMD EPYC).", "Our DFT code, r²SCAN single point with band energies, 2 runs (6 atoms, 147 k-points): 13 s (bands at 4 k-points) and 29 s (bands at 110 k-points) on 4 vCPUs (AMD EPYC).", "Our DFT code, HSE06 single point with band energies (6 atoms, 72 k-points, bands at 2 k-points): 49 s on 16 vCPUs (AMD EPYC).", "Our DFT code, r²SCAN single point with band energies (6 atoms, 147 k-points, bands at 4 k-points): 10 s on 4 vCPUs (AMD EPYC).", "Our DFT code, r²SCAN DFPT Γ-point phonons, permittivity and Born charges with their ground state (6 atoms, 200 k-points, further k-points of its own for the field's response): 73 s on 16 vCPUs (AMD EPYC).", "pydefect, finite-size charge corrections, 7 runs: 2 s each on 4 vCPUs (AMD EPYC), summing to 14 s.", "Its runs, timed or not, include those on the perfect crystal, and any on an element, but not those behind its hull of competing phases."]}}